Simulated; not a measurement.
{"formula": "Sr3ZnTa2O9", "space_group": "P-3m1", "property": "surface energy and band edges", "of": {"face": "(1 0 -1 0)", "terminations": ["half a plane of SrZnO, with 2 O at 0.83 Å beneath it as cut", "half a plane of SrZnO, with 2 O at 0.83 Å beneath it as cut"]}, "method": {"name": "r²SCAN on a slab", "program": "dft"}, "notes": ["The cut leaves half of one plane on each side, and a face that ends in a whole plane can have very different values.", "The cut breaks 27.8 Sr–O (2.82 to 2.88 Å), 7.6 Zn–O (2.06 Å) and 2.5 Ta–O (2.05 Å) bonds per nm², for the two new faces together.", "The slab's two sides end in the same planes, but their atoms may lie differently, so its energy and stress are their means, and any pair of numbers has one for each.", "The slab is bare and stoichiometric. A learned potential (PET-OMat) chose its cut and starting positions, from which r²SCAN relaxed it, with its middle held.", "The values leave out spin–orbit coupling.", "The remaining notes are on the crystal's structure and ground state.", "In a wide-gap oxide of Ti, V, Nb, Ta, Mo or W, the gap in r²SCAN is typically 0 to 15% below the measured edge of absorption, by our tests.", "With spin–orbit coupling a gap in r²SCAN is usually too narrow, so it needn't be nearer the real one than the gap without."], "caution": "Some of these results are doubtful; see the notes after them.", "structure": {"cell": {"a": 5.667, "c": 6.979}, "sites": [["Sr", "1a", 0, 0, 0], ["Sr", "2d", "1/3", "2/3", 0.3399], ["Zn", "1b", 0, 0, 0.5], ["Ta", "2d", "1/3", "2/3", 0.8228], ["O", "3e", 0.5, 0, 0], ["O", "6i", 0.1699, 0.8301, 0.6738]], "relaxed_in": "r²SCAN", "starting_structure": "a calculated one from the Materials Project", "slab": {"atoms": 150, "thickness_A": 24.5, "surface_cell": {"a": 6.98, "b": 11.34, "gamma": 90.0}}}, "values": {"mean_surface_energy_J_per_m2": null, "ionisation_energy_eV": null, "electron_affinity_eV": null}, "ground_state": {"method": "r²SCAN", "program": "dft", "energy_above_hull_meV_per_atom": 0, "magnetic_order": "none"}, "notes_on_the_results": {"notes": ["More than 3.5 Å below the face, neighbouring atoms move 0.5 Å against each other as the slab relaxes, so it may no longer be a piece of this crystal. So its figures are unreliable, and none is given as a value."], "on_the_method": {"known_error": "None applies, since it gives no value."}}, "run_times": {"this_property": ["The learned potential PET-OMat, first guess at the structure, which DFT may not use (15 atoms): 7 s on 4 vCPUs (Intel Xeon).", "The learned potential PET-OMat, screening and relaxations of candidate slabs, 3 runs (at most 128 atoms): from 4.1 min (1 face) to 13 min (13 faces) on 16 vCPUs, summing to 21 min.", "r²SCAN single point, 14 runs: from 10 s (30 atoms, 48 k-points) to 2.5 min (150 atoms, 6 k-points, cell with vacuum) on 16 vCPUs (AMD EPYC), summing to 15 min.", "r²SCAN single point, 3 runs (30 atoms): from 19 s (30 k-points) to 30 s (48 k-points) on 4 vCPUs (AMD EPYC), summing to 69 s.", "r²SCAN relaxation in a fixed cell, 8 runs (cell with vacuum): from 35 s (60 atoms, 6 k-points, 9 steps) to 3.9 min (150 atoms, 6 k-points, 11 steps) on 16 vCPUs (AMD EPYC), summing to 14 min.", "r²SCAN single point with band energies, 4 runs (cell with vacuum): from 74 s (90 atoms, 12 k-points, bands at 18 k-points) to 5.7 min (150 atoms, 6 k-points, bands at 17 k-points) on 16 vCPUs (AMD EPYC), summing to 17 min.", "r²SCAN single point with band energies (15 atoms, 36 k-points, bands at 1 k-point): 6 s on 4 vCPUs (AMD EPYC).", "HSE06 single point with band energies (15 atoms, 36 k-points, bands at 4 k-points): 18 s on 16 vCPUs (AMD EPYC).", "HSE06 single point, 3 runs (cell with vacuum): from 91 s (60 atoms, 6 k-points) to 3.1 min (90 atoms, 4 k-points) on 16 vCPUs (AMD EPYC), summing to 7.5 min.", "Together these used 20 vCPU-hours.", "These runs were for 4 cuts of its faces together."]}}